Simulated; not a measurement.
{"formula": "Cs2Cu2F7", "space_group": "C2/m", "property": "a calculation that gave no result", "of": {"calculation": "a fit to the energies of spin orders", "settings": {"transition": "Néel"}}, "method": {"name": "a fit to the energies of spin orders, for the crystal as relaxed in r²SCAN", "program": "The DFT code for the ground state"}, "notes": ["The remaining notes are on the crystal's structure and ground state.", "r²SCAN can choose the wrong magnetic order, or give one to a crystal that really has none."], "caution": "The crystal's structure or ground state is in some doubt; see the notes after the results.", "structure": {"cell": {"a": 6.357, "b": 13.409, "c": 4.837, "beta": 114.06}, "sites": [["Cs", "4g", 0, 0.1706, 0], ["Cu", "4i", 0.3252, 0, 0.6646], ["F", "2c", 0, 0, 0.5], ["F", "4i", 0.3547, 0, 0.177], ["F", "8j", 0.184, 0.3662, 0.3376]], "relaxed_in": "r²SCAN", "starting_structure": "a calculated one from the Alexandria database"}, "ground_state": {"method": "r²SCAN", "program": "dft", "energy_above_hull_meV_per_atom": 70, "magnetic_order": "antiferromagnetic", "kind_of_order_is_decided_in_this_method": false}, "notes_on_the_results": {"notes": ["The calculation in r²SCAN gave no ordering temperature. The couplings were to be fitted to the energies of collinear orders. 17 runs were made, in cells of up to 22 atoms, of which 1 is left out, for moments that changed their sizes or directions. The k-meshes have 60 to 105 points. That leaves too few to fix the couplings, so there are no values. Spins that turn over or change size with their order don't follow a Heisenberg model.", "The remaining notes are on the crystal's structure and ground state.", "The magnetic order is undecided, since the lowest states are too close to rank with confidence.", "The gap depends on the order: in r²SCAN and on the same k-points, another state, with a net moment of 1.0 μB per formula unit, has a gap that is 0.18 eV narrower.", "Without a U, the gap in r²SCAN of a compound with moments on an open d shell can be several times too narrow."]}, "run_times": {"this_calculation": ["r²SCAN single point, 15 runs (22 atoms, spin-polarised): from 8 s to 32 s (both of those: 60 k-points) on 16 vCPUs, summing to 5.4 min.", "r²SCAN single point, 2 runs (11 atoms, 105 k-points, spin-polarised): 38 s to 1.8 min each on 4 vCPUs (Intel Xeon).", "Together these used 96 vCPU-minutes."]}}